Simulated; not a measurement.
{"material": "amorphous Ta₀.₇Zr₀.₃O₂.₃₅ on Si", "family": "amorphous insulators on silicon, germanium and other cubic channels", "design": {"channel": "Si", "host": "Ta", "guest": "Zr", "share": 0.3, "nitrogen": 0}, "what": "one periodic stack of amorphous Ta₀.₇Zr₀.₃O₂.₃₅ and Si(001), with two interfaces", "formula": "Ta24Zr10O96Si88", "method": "A stack is periodic, with two abrupt interfaces on Si(001), and has no native oxide, interlayer, hydrogen or fixed charge. The insulator has just enough extra anions to take the electrons of the faces' cut bonds. The insulator was melted and quenched between the faces by the learned potential PET-MAD, with every mass set to 25 u, under restraints that keep the channel whole, its back bonds free of anions, the anions apart and the film unpolarised. Then r²SCAN relaxed it for up to about eight steps at one k-point, with the channel's inner planes held, and lined up the two sides by the potentials at their atoms. The insulator's edges are medians over 6 cells of the glass alone, which PET-MAD quenched and r²SCAN relaxed. They are from PBE0 with 1/ε∞ of exact exchange, in one snapshot of PET-MAD's zero-point and 300 K vibrations. The channel's edges are HSE06's at r²SCAN's lattice, with the valence edge raised as spin–orbit coupling raises r²SCAN's. The code is our DFT code, but for the channel's lattice and spin–orbit shift and the glass's ε∞, which are VASP's.", "check_against_measurements": {"summary": "This method failed its check, against internal photoemission from one group on 12 channels and photoemission from seven groups on silicon. Between channels, a change in the insulator's conduction edge over the channel's valence edge was 0.68 eV off (root mean square), where 0.5 was allowed and predicting no change gives 0.70. A change of insulator was 0.69 eV off for electrons, against 0.64, and 0.87 for holes, against 0.92. Without silica, both were about twice as far off as predicting no change. Against internal photoemission, the conduction edges of insulators other than silica lay 0.5 eV too low on silicon, on average, and 0.5 eV too high on germanium. Barriers for holes were 0.7 eV too high on average, and Al₂O₃'s and HfO₂'s on silicon 0.9 to 2.3 eV too high. Nine of the alloy channels weren't compared, SiGe among them. The channel's gap, which the barrier for electrons subtracts, is unchecked, as are the density, the permittivity and the bonds.", "properties": {}}, "caveats": ["The potential feels no long-range field, and it sets where the ions near the interface end up, and so the interface's dipole. Melting eight pairs again in r²SCAN moved their mean barriers by up to 0.7 eV, and the standard errors leave that out.", "A stack has a gap if r²SCAN gives it over 0.3 eV at its one k-point. The others are averaged in, and the mean is unsound if they are the majority.", "By our own rule, a cell is partly crystallised if its cations' strongest Bragg peak is over half a perfect crystal's. Glassy ones have 0.15 to 0.4 of it, and some lie between.", "The hybrid's gaps of these glasses can miss those of real films by about 2 eV either way. Silica's is 9.9 eV against a measured 8.9 (Afanas'ev and Stesmans, 2000)."], "against_photoemission": "This very pair wasn't compared. In the check's Ta₂O₅ on Si, the barrier for holes is 0.53 eV above one group's measured value. This design may miss by another amount.", "this_stack": {"electron_barrier_ev": 0.498, "hole_barrier_ev": 3.925, "r2scan_gap_at_one_k_point_ev": 0.548}, "mean_of_all_stacks": {"electron_barrier_ev": 0.615, "hole_barrier_ev": 3.812, "percent_with_a_gap": 100.0}, "partly_crystallised": false, "strongest_bragg_peak_of_the_cations": 0.271, "mean_atom_of_the_channel_faces": {"bonds_to_insulator_anions": 2.0, "bonds_to_insulator_cations": 0.0, "bonds_along_the_face": 0.0, "share_with_under_four_bonds": 0.0}, "largest_force_left_ev_angstrom": 0.07, "quench_ps": 14.1, "structure_from_learned_potential": {"lattice_angstrom": [[10.88, 0.0, 0.0], [0.0, 10.88, 0.0], [0.0, 0.0, 32.142]], "sites_fractional": [["Si", 0.9836, 0.9754, 0.4242], ["Si", 0.2776, 0.2722, 0.4182], ["Si", 0.0394, 0.5264, 0.419], ["Si", 0.2422, 0.7374, 0.4268], ["Si", 0.5296, 0.0226, 0.4271], ["Si", 0.7455, 0.2235, 0.4225], ["Si", 0.476, 0.4831, 0.4223], ["Si", 0.7757, 0.7693, 0.4238], ["Si", 0.1336, 0.3775, 0.3773], ["Si", 0.3845, 0.1213, 0.382], ["Si", 0.1308, 0.873, 0.3825], ["Si", 0.3748, 0.6284, 0.3803], ["Si", 0.632, 0.3754, 0.3845], ["Si", 0.8812, 0.1176, 0.3796], ["Si", 0.6286, 0.8759, 0.3833], ["Si", 0.8819, 0.6271, 0.3815], ["Si", 0.0018, 0.2501, 0.3386], ["Si", 0.2518, 0.0015, 0.3401], ["Si", 0.0026, 0.7538, 0.3386], ["Si", 0.2553, 0.5045, 0.3365], ["Si", 0.5055, 0.2524, 0.3396], ["Si", 0.7499, 0.9983, 0.3382], ["Si", 0.5032, 0.7523, 0.3398], ["Si", 0.752, 0.5015, 0.3404], ["Si", 0.125, 0.125, 0.2962], ["Si", 0.375, 0.375, 0.2962], ["Si", 0.125, 0.625, 0.2962], ["Si", 0.375, 0.875, 0.2962], ["Si", 0.625, 0.125, 0.2962], ["Si", 0.875, 0.375, 0.2962], ["Si", 0.625, 0.625, 0.2962], ["Si", 0.875, 0.875, 0.2962], ["Si", 0.0, 0.0, 0.2539], ["Si", 0.25, 0.25, 0.2539], ["Si", 0.0, 0.5, 0.2539], ["Si", 0.25, 0.75, 0.2539], ["Si", 0.5, 0.0, 0.2539], ["Si", 0.75, 0.25, 0.2539], ["Si", 0.5, 0.5, 0.2539], ["Si", 0.75, 0.75, 0.2539], ["Si", 0.125, 0.375, 0.2116], ["Si", 0.375, 0.125, 0.2116], ["Si", 0.125, 0.875, 0.2116], ["Si", 0.375, 0.625, 0.2116], ["Si", 0.625, 0.375, 0.2116], ["Si", 0.875, 0.125, 0.2116], ["Si", 0.625, 0.875, 0.2116], ["Si", 0.875, 0.625, 0.2116], ["Si", 0.0, 0.25, 0.1692], ["Si", 0.25, 0.0, 0.1692], ["Si", 0.0, 0.75, 0.1692], ["Si", 0.25, 0.5, 0.1692], ["Si", 0.5, 0.25, 0.1692], ["Si", 0.75, 0.0, 0.1692], ["Si", 0.5, 0.75, 0.1692], ["Si", 0.75, 0.5, 0.1692], ["Si", 0.125, 0.125, 0.1269], ["Si", 0.375, 0.375, 0.1269], ["Si", 0.125, 0.625, 0.1269], ["Si", 0.375, 0.875, 0.1269], ["Si", 0.625, 0.125, 0.1269], ["Si", 0.875, 0.375, 0.1269], ["Si", 0.625, 0.625, 0.1269], ["Si", 0.875, 0.875, 0.1269], ["Si", 0.997, 0.0055, 0.0835], ["Si", 0.2464, 0.2513, 0.0833], ["Si", 0.0025, 0.5006, 0.087], ["Si", 0.2468, 0.7502, 0.0851], ["Si", 0.4976, 0.0007, 0.0829], ["Si", 0.7466, 0.2516, 0.0826], ["Si", 0.4999, 0.502, 0.0842], ["Si", 0.7388, 0.7566, 0.0859], ["Si", 0.1219, 0.3824, 0.0418], ["Si", 0.3684, 0.123, 0.0403], ["Si", 0.1207, 0.8742, 0.0431], ["Si", 0.3721, 0.6271, 0.0432], ["Si", 0.6184, 0.3766, 0.0394], ["Si", 0.8727, 0.1289, 0.0387], ["Si", 0.6147, 0.8711, 0.0388], ["Si", 0.871, 0.6279, 0.051], ["Si", 0.9757, 0.2859, 0.9994], ["Si", 0.2573, 0.9779, 0.9993], ["Si", 0.9683, 0.7663, 0.0068], ["Si", 0.2701, 0.485, 0.0002], ["Si", 0.4714, 0.2669, 0.9982], ["Si", 0.7633, 0.9777, 0.0], ["Si", 0.4614, 0.7671, 0.9955], ["Si", 0.7711, 0.4946, 0.0061], ["O", 0.6094, 0.5039, 0.7476], ["Zr", 0.4328, 0.2368, 0.6823], ["O", 0.5222, 0.0932, 0.7081], ["O", 0.2128, 0.8371, 0.6992], ["Zr", 0.381, 0.5888, 0.9117], ["O", 0.9082, 0.0801, 0.5563], ["O", 0.787, 0.4724, 0.6969], ["O", 0.0198, 0.3803, 0.6921], ["O", 0.2154, 0.2161, 0.461], ["O", 0.5928, 0.3398, 0.6909], ["O", 0.9833, 0.4982, 0.912], ["Zr", 0.7795, 0.9513, 0.9007], ["O", 0.251, 0.5468, 0.9551], ["O", 0.4939, 0.1712, 0.5352], ["Ta", 0.9618, 0.2333, 0.6676], ["O", 0.5521, 0.864, 0.7515], ["O", 0.5143, 0.047, 0.8058], ["Ta", 0.5621, 0.0145, 0.5294], ["O", 0.7479, 0.0568, 0.8525], ["O", 0.4286, 0.531, 0.6816], ["O", 0.4185, 0.5089, 0.5909], ["Ta", 0.6462, 0.6846, 0.8569], ["Ta", 0.2127, 0.8312, 0.6406], ["Zr", 0.0422, 0.5369, 0.6644], ["O", 0.1677, 0.6648, 0.6268], ["O", 0.9513, 0.0257, 0.9163], ["O", 0.475, 0.702, 0.9508], ["O", 0.9301, 0.824, 0.5429], ["O", 0.4099, 0.6458, 0.7593], ["O", 0.2933, 0.1156, 0.673], ["O", 0.6264, 0.683, 0.5454], ["O", 0.4983, 0.8931, 0.5636], ["O", 0.0376, 0.116, 0.7053], ["O", 0.7538, 0.4633, 0.465], ["O", 0.0374, 0.265, 0.9537], ["Ta", 0.6275, 0.5158, 0.6809], ["O", 0.3881, 0.2538, 0.6178], ["O", 0.3759, 0.3759, 0.4347], ["O", 0.2248, 0.1423, 0.5554], ["O", 0.386, 0.189, 0.8664], ["O", 0.0863, 0.387, 0.8483], ["Ta", 0.1987, 0.2647, 0.5168], ["O", 0.7119, 0.0143, 0.9543], ["O", 0.7655, 0.9955, 0.7418], ["O", 0.311, 0.8922, 0.8022], ["O", 0.645, 0.5606, 0.6239], ["Zr", 0.247, 0.3166, 0.8363], ["O", 0.6148, 0.4455, 0.5405], ["O", 0.7198, 0.7141, 0.4666], ["O", 0.6151, 0.2986, 0.862], ["Ta", 0.4896, 0.3151, 0.9001], ["O", 0.9983, 0.4549, 0.4606], ["O", 0.301, 0.8047, 0.464], ["O", 0.8063, 0.3842, 0.792], ["Ta", 0.923, 0.0702, 0.7469], ["O", 0.9966, 0.6868, 0.9652], ["Ta", 0.2485, 0.1376, 0.6174], ["O", 0.4958, 0.9842, 0.4748], ["O", 0.8441, 0.1139, 0.6425], ["O", 0.2774, 0.9628, 0.8751], ["O", 0.6844, 0.7004, 0.7993], ["O", 0.0923, 0.1966, 0.6278], ["O", 0.1316, 0.1859, 0.8823], ["Zr", 0.4866, 0.338, 0.5645], ["O", 0.8662, 0.7822, 0.9004], ["O", 0.8781, 0.8725, 0.4408], ["O", 0.6357, 0.8365, 0.8811], ["Ta", 0.2016, 0.8086, 0.8385], ["O", 0.3426, 0.3403, 0.7211], ["O", 0.5072, 0.2216, 0.9507], ["O", 0.52, 0.5462, 0.4662], ["Ta", 0.1137, 0.0252, 0.9027], ["O", 0.6689, 0.0618, 0.5772], ["Ta", 0.3193, 0.5031, 0.7402], ["Zr", 0.9043, 0.7722, 0.6028], ["O", 0.841, 0.2287, 0.718], ["O", 0.6351, 0.1286, 0.4348], ["O", 0.6568, 0.209, 0.7713], ["O", 0.7551, 0.587, 0.9657], ["O", 0.3649, 0.8804, 0.9874], ["O", 0.3617, 0.3674, 0.9918], ["O", 0.8778, 0.3383, 0.6235], ["Ta", 0.327, 0.5634, 0.6338], ["O", 0.9829, 0.6864, 0.7019], ["O", 0.3401, 0.4085, 0.8819], ["O", 0.0442, 0.3284, 0.5249], ["O", 0.2542, 0.1558, 0.8004], ["O", 0.9135, 0.5929, 0.6175], ["O", 0.258, 0.6935, 0.8749], ["Ta", 0.8829, 0.3831, 0.4977], ["O", 0.8625, 0.2787, 0.8817], ["O", 0.1886, 0.0174, 0.9559], ["O", 0.0434, 0.8632, 0.6305], ["O", 0.6256, 0.6893, 0.6972], ["Ta", 0.3559, 0.0508, 0.8288], ["O", 0.28, 0.4458, 0.7924], ["Zr", 0.7619, 0.2251, 0.8314], ["O", 0.5217, 0.4638, 0.925], ["Ta", 0.7315, 0.3526, 0.7432], ["O", 0.7259, 0.977, 0.505], ["O", 0.8299, 0.245, 0.4645], ["O", 0.815, 0.2999, 0.5473], ["Ta", 0.0919, 0.7678, 0.7362], ["O", 0.0083, 0.0263, 0.4726], ["O", 0.8691, 0.8716, 0.9921], ["Ta", 0.8938, 0.9698, 0.5142], ["Zr", 0.5699, 0.7501, 0.5965], ["O", 0.0682, 0.895, 0.8612], ["O", 0.8368, 0.5315, 0.5334], ["O", 0.647, 0.2976, 0.6023], ["Ta", 0.5747, 0.6911, 0.7533], ["O", 0.3227, 0.3694, 0.5308], ["O", 0.7536, 0.574, 0.882], ["O", 0.9231, 0.1474, 0.7965], ["O", 0.4923, 0.6232, 0.858], ["Ta", 0.5995, 0.0332, 0.754], ["Ta", 0.875, 0.6283, 0.9249], ["Ta", 0.0111, 0.3319, 0.8979], ["O", 0.8664, 0.387, 0.9904], ["O", 0.267, 0.9641, 0.6086], ["Ta", 0.6629, 0.5747, 0.4982], ["O", 0.0058, 0.9091, 0.7514], ["Ta", 0.7825, 0.1777, 0.5923], ["Zr", 0.7725, 0.4561, 0.5875], ["O", 0.7329, 0.8117, 0.6144], ["O", 0.2012, 0.4496, 0.642], ["O", 0.3819, 0.7434, 0.6299], ["O", 0.1287, 0.7198, 0.7918], ["O", 0.1373, 0.6293, 0.4345], ["O", 0.1843, 0.5829, 0.7166]]}, "structure_after_r2scan": {"lattice_angstrom": [[10.88, 0.0, 0.0], [0.0, 10.88, 0.0], [0.0, 0.0, 32.142]], "sites_fractional": [["Si", 0.9808, 0.9764, 0.4233], ["Si", 0.2753, 0.2733, 0.4171], ["Si", 0.0383, 0.5306, 0.4184], ["Si", 0.2433, 0.7367, 0.4263], ["Si", 0.5263, 0.0255, 0.4248], ["Si", 0.7421, 0.2228, 0.4206], ["Si", 0.4733, 0.4816, 0.4206], ["Si", 0.773, 0.7701, 0.4228], ["Si", 0.1303, 0.3789, 0.3775], ["Si", 0.3812, 0.1226, 0.3809], ["Si", 0.1307, 0.8733, 0.3836], ["Si", 0.373, 0.6278, 0.3801], ["Si", 0.6317, 0.377, 0.3842], ["Si", 0.8792, 0.1173, 0.3791], ["Si", 0.6254, 0.8757, 0.3831], ["Si", 0.8811, 0.6294, 0.381], ["Si", 0.0012, 0.25, 0.3383], ["Si", 0.2497, 0.0003, 0.3396], ["Si", 0.0035, 0.7556, 0.3384], ["Si", 0.2545, 0.5036, 0.3362], ["Si", 0.5053, 0.2531, 0.3391], ["Si", 0.7486, 0.9968, 0.3378], ["Si", 0.5016, 0.7505, 0.3392], ["Si", 0.7521, 0.5022, 0.3398], ["Si", 0.125, 0.125, 0.2962], ["Si", 0.375, 0.375, 0.2962], ["Si", 0.125, 0.625, 0.2962], ["Si", 0.375, 0.875, 0.2962], ["Si", 0.625, 0.125, 0.2962], ["Si", 0.875, 0.375, 0.2962], ["Si", 0.625, 0.625, 0.2962], ["Si", 0.875, 0.875, 0.2962], ["Si", 0.0, 0.0, 0.2539], ["Si", 0.25, 0.25, 0.2539], ["Si", 0.0, 0.5, 0.2539], ["Si", 0.25, 0.75, 0.2539], ["Si", 0.5, 0.0, 0.2539], ["Si", 0.75, 0.25, 0.2539], ["Si", 0.5, 0.5, 0.2539], ["Si", 0.75, 0.75, 0.2539], ["Si", 0.125, 0.375, 0.2116], ["Si", 0.375, 0.125, 0.2116], ["Si", 0.125, 0.875, 0.2116], ["Si", 0.375, 0.625, 0.2116], ["Si", 0.625, 0.375, 0.2116], ["Si", 0.875, 0.125, 0.2116], ["Si", 0.625, 0.875, 0.2116], ["Si", 0.875, 0.625, 0.2116], ["Si", 0.0, 0.25, 0.1692], ["Si", 0.25, 0.0, 0.1692], ["Si", 0.0, 0.75, 0.1692], ["Si", 0.25, 0.5, 0.1692], ["Si", 0.5, 0.25, 0.1692], ["Si", 0.75, 0.0, 0.1692], ["Si", 0.5, 0.75, 0.1692], ["Si", 0.75, 0.5, 0.1692], ["Si", 0.125, 0.125, 0.1269], ["Si", 0.375, 0.375, 0.1269], ["Si", 0.125, 0.625, 0.1269], ["Si", 0.375, 0.875, 0.1269], ["Si", 0.625, 0.125, 0.1269], ["Si", 0.875, 0.375, 0.1269], ["Si", 0.625, 0.625, 0.1269], ["Si", 0.875, 0.875, 0.1269], ["Si", 0.9987, 0.0013, 0.0841], ["Si", 0.2474, 0.2512, 0.0834], ["Si", 0.003, 0.5009, 0.0862], ["Si", 0.2481, 0.7476, 0.0851], ["Si", 0.498, 0.9999, 0.0836], ["Si", 0.748, 0.2498, 0.0833], ["Si", 0.5015, 0.5002, 0.0846], ["Si", 0.7427, 0.7533, 0.0853], ["Si", 0.1254, 0.3835, 0.0412], ["Si", 0.3673, 0.1195, 0.0407], ["Si", 0.1189, 0.8679, 0.0429], ["Si", 0.3751, 0.6246, 0.0435], ["Si", 0.6181, 0.3722, 0.04], ["Si", 0.8732, 0.1238, 0.0404], ["Si", 0.6169, 0.8715, 0.04], ["Si", 0.8731, 0.6258, 0.0478], ["Si", 0.9792, 0.2763, 0.0028], ["Si", 0.259, 0.9702, 0.0011], ["Si", 0.9675, 0.7671, 0.0031], ["Si", 0.2766, 0.4843, 0.9995], ["Si", 0.471, 0.2623, 0.9994], ["Si", 0.7619, 0.9785, 0.0006], ["Si", 0.4676, 0.7667, 0.9982], ["Si", 0.7735, 0.4824, 0.0063], ["O", 0.6047, 0.4912, 0.7483], ["Zr", 0.4263, 0.2265, 0.682], ["O", 0.516, 0.0866, 0.711], ["O", 0.2041, 0.8342, 0.6995], ["Zr", 0.4084, 0.5888, 0.914], ["O", 0.8951, 0.0758, 0.5527], ["O", 0.7802, 0.4651, 0.6957], ["O", 0.0123, 0.3786, 0.6905], ["O", 0.2117, 0.2163, 0.4597], ["O", 0.5833, 0.3352, 0.6887], ["O", 0.9912, 0.479, 0.9225], ["Zr", 0.7683, 0.9546, 0.9004], ["O", 0.2682, 0.5486, 0.9539], ["O", 0.4862, 0.1721, 0.5334], ["Ta", 0.9524, 0.232, 0.6657], ["O", 0.5569, 0.8566, 0.7543], ["O", 0.5186, 0.0452, 0.8077], ["Ta", 0.5515, 0.0136, 0.5264], ["O", 0.7607, 0.0611, 0.8506], ["O", 0.4245, 0.5329, 0.6825], ["O", 0.4102, 0.5063, 0.5921], ["Ta", 0.6855, 0.696, 0.8579], ["Ta", 0.1996, 0.8299, 0.6406], ["Zr", 0.0318, 0.5373, 0.6641], ["O", 0.1595, 0.6622, 0.6277], ["O", 0.9478, 0.0118, 0.9139], ["O", 0.495, 0.704, 0.9532], ["O", 0.9161, 0.8205, 0.5416], ["O", 0.4145, 0.6371, 0.7626], ["O", 0.2897, 0.1052, 0.6709], ["O", 0.6233, 0.6809, 0.5458], ["O", 0.4875, 0.8932, 0.5616], ["O", 0.0313, 0.1102, 0.7021], ["O", 0.744, 0.4601, 0.465], ["O", 0.0406, 0.2446, 0.9571], ["Ta", 0.6209, 0.5102, 0.6801], ["O", 0.3829, 0.2479, 0.6171], ["O", 0.3745, 0.3748, 0.4345], ["O", 0.2183, 0.1416, 0.5544], ["O", 0.3926, 0.1849, 0.8692], ["O", 0.1051, 0.3899, 0.857], ["Ta", 0.1937, 0.2647, 0.5154], ["O", 0.708, 0.0167, 0.9548], ["O", 0.7655, 0.994, 0.7423], ["O", 0.3131, 0.8941, 0.8023], ["O", 0.6387, 0.5566, 0.6239], ["Zr", 0.2574, 0.3149, 0.8396], ["O", 0.6062, 0.4455, 0.5399], ["O", 0.7177, 0.7125, 0.4658], ["O", 0.6262, 0.2935, 0.8636], ["Ta", 0.5016, 0.3102, 0.9021], ["O", 0.9905, 0.4611, 0.46], ["O", 0.3064, 0.7973, 0.4642], ["O", 0.8126, 0.3807, 0.7892], ["Ta", 0.9246, 0.0659, 0.7458], ["O", 0.9961, 0.704, 0.9578], ["Ta", 0.2409, 0.1341, 0.6154], ["O", 0.4865, 0.9868, 0.4723], ["O", 0.8391, 0.1108, 0.6395], ["O", 0.2791, 0.9575, 0.8755], ["O", 0.7006, 0.6912, 0.7985], ["O", 0.0882, 0.198, 0.6273], ["O", 0.1335, 0.1718, 0.8834], ["Zr", 0.4784, 0.3366, 0.5634], ["O", 0.8196, 0.7695, 0.9006], ["O", 0.8734, 0.8745, 0.4416], ["O", 0.6333, 0.8576, 0.8689], ["Ta", 0.2157, 0.8004, 0.8401], ["O", 0.3386, 0.337, 0.7193], ["O", 0.5103, 0.2147, 0.9522], ["O", 0.5135, 0.5475, 0.465], ["Ta", 0.1132, 0.0098, 0.9046], ["O", 0.6589, 0.0609, 0.5753], ["Ta", 0.3214, 0.4985, 0.7411], ["Zr", 0.8889, 0.7717, 0.601], ["O", 0.8357, 0.2236, 0.7159], ["O", 0.6302, 0.1318, 0.4351], ["O", 0.6573, 0.2061, 0.7717], ["O", 0.7592, 0.5649, 0.9624], ["O", 0.3662, 0.8742, 0.9873], ["O", 0.3623, 0.3625, 0.9904], ["O", 0.871, 0.3359, 0.6218], ["Ta", 0.32, 0.5628, 0.6349], ["O", 0.9785, 0.6752, 0.7063], ["O", 0.3637, 0.4106, 0.8804], ["O", 0.0402, 0.3302, 0.5237], ["O", 0.2618, 0.1561, 0.8022], ["O", 0.9049, 0.5933, 0.6175], ["O", 0.2938, 0.6866, 0.8715], ["Ta", 0.879, 0.3829, 0.4959], ["O", 0.8739, 0.2753, 0.8817], ["O", 0.1866, 0.0057, 0.9572], ["O", 0.0289, 0.8553, 0.6311], ["O", 0.6279, 0.6799, 0.7002], ["Ta", 0.36, 0.0488, 0.8307], ["O", 0.2823, 0.4359, 0.7926], ["Zr", 0.773, 0.2286, 0.8315], ["O", 0.5359, 0.4551, 0.9293], ["Ta", 0.727, 0.348, 0.7428], ["O", 0.7149, 0.9738, 0.5034], ["O", 0.8281, 0.246, 0.4626], ["O", 0.8092, 0.2996, 0.5459], ["Ta", 0.0911, 0.7608, 0.738], ["O", 0.0056, 0.0259, 0.472], ["O", 0.8666, 0.8731, 0.9908], ["Ta", 0.8841, 0.9633, 0.5105], ["Zr", 0.557, 0.7522, 0.5944], ["O", 0.0776, 0.8646, 0.8681], ["O", 0.8298, 0.5302, 0.5327], ["O", 0.6405, 0.2954, 0.6005], ["Ta", 0.5799, 0.6837, 0.7562], ["O", 0.3157, 0.3705, 0.5301], ["O", 0.7985, 0.5626, 0.8736], ["O", 0.9318, 0.1492, 0.794], ["O", 0.54, 0.6209, 0.8658], ["Ta", 0.5997, 0.0279, 0.7559], ["Ta", 0.8787, 0.6109, 0.9243], ["Ta", 0.0208, 0.3182, 0.9026], ["O", 0.8671, 0.3726, 0.9917], ["O", 0.2494, 0.9592, 0.6064], ["Ta", 0.6553, 0.5755, 0.4965], ["O", 0.0052, 0.9041, 0.7521], ["Ta", 0.7755, 0.1739, 0.5893], ["Zr", 0.7636, 0.4537, 0.5856], ["O", 0.7186, 0.8114, 0.6145], ["O", 0.1935, 0.4502, 0.6427], ["O", 0.3713, 0.7427, 0.6294], ["O", 0.1345, 0.7168, 0.7933], ["O", 0.1356, 0.631, 0.4355], ["O", 0.1877, 0.5814, 0.7185]]}, "definitions": "The barrier for holes is the channel's valence edge less the insulator's, and that for electrons is the insulator's conduction edge less the channel's. By our own rule, the glass's valence edge passes over one filled level for every 20 anions, which in oxides usually puts it 0.2 to 0.7 eV under the highest, and with nitrogen can put it further. Its conduction edge passes over up to as many empty levels that are spread over fewer than ten atoms.", "run_times": ["r²SCAN and HSE06 on the channel's crystal in our DFT code (8 atoms): 26 s on 16 vCPUs (Intel Xeon).", "melt, quench and vibrations of the glass with PET-MAD, 6 runs (97 atoms): 1,960 to 2,048 s each on 4 vCPUs (AMD EPYC).", "r²SCAN relaxation of the glass in our DFT code, 6 runs (97 atoms): 258 to 1,275 s each on 16 vCPUs (AMD EPYC, Intel Xeon).", "levels of the glass in our DFT code, once with HSE06 and twice with dielectric-dependent PBE0, 6 runs (97 atoms): 197 to 772 s each on 16 vCPUs (AMD EPYC, Intel Xeon).", "melt and quench of the insulator on the channel with PET-MAD, 10 runs (218 atoms): 701 to 1,344 s each on 16 vCPUs (AMD EPYC, Intel Xeon).", "r²SCAN relaxation of the stack in our DFT code, 10 runs (218 atoms): 162 to 527 s each on 16 vCPUs (AMD EPYC, Intel Xeon)."]}